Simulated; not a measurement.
{"formula": "Ti2CO", "space_group": "R3m", "property": "surface energy and work function", "of": {"face": "(0 1 -1 5)", "terminations": ["O, with TiC at 0.25 Å beneath it as cut", "Ti, with TiC at 0.14 Å beneath it as cut"]}, "method": {"name": "r²SCAN on a slab", "program": "dft", "known_error": "In our r²SCAN tests, work functions were 0.2 eV too low on average and up to 0.7 (37 faces of 16 crystals), and five elements' mean surface energies within 21% of measurement; compounds' are untested."}, "notes": ["The surface stress is rough: in our test on one face of a metal, it went from 0.8 to 1.9 N/m with the mesh and the thickness.", "The slab's two sides differ, so its energy and stress are their means, and any pair of numbers is in the order of the terminations.", "The slab is bare and stoichiometric. A learned potential (PET-OMat) chose its cut and starting positions, from which r²SCAN relaxed it, with its middle held. A reconstruction may have been missed, and no other thickness was tried."], "caution": "The crystal's structure or ground state is in some doubt; see the notes after the results.", "values": {"mean_surface_energy_J_per_m2": 1.87, "work_function_eV": [3.36, 2.91], "mean_tensile_surface_stress_averaged_over_directions_N_per_m": 3.9, "outer_atoms_move_out_from_slab_middle_A": [{"O": -0.16}, {"Ti": -0.07}]}, "structure": {"cell": {"a": 2.975, "c": 15.716}, "sites": [["Ti", "3a", 0, 0, 0], ["Ti", "3a", 0, 0, 0.1836], ["C", "3a", 0, 0, 0.5892], ["O", "3a", 0, 0, 0.7614]], "relaxed_in": "r²SCAN", "starting_structure": "a calculated one from the Alexandria database", "slab": {"atoms": 28, "thickness_A": 13.9, "surface_cell": {"a": 2.98, "b": 6.94, "gamma": 77.6}}}, "ground_state": {"method": "r²SCAN", "program": "dft", "energy_above_hull_meV_per_atom": 54, "magnetic_order": "none"}, "notes_on_the_results": {"notes": ["The cut breaks 24.8 Ti–Ti (2.89 to 2.98 Å), 14.9 Ti–O (2.21 to 2.27 Å) and 9.9 Ti–C (2.06 to 2.11 Å) bonds per nm², for the two new faces together.", "The remaining notes are on the crystal's structure and ground state.", "The crystal lies 54 meV per atom above another structure of this formula, one from our own calculations in space group R-3m.", "The ground state's bands, in r²SCAN, touch or overlap only slightly, and that functional can close a real gap."]}, "run_times": {"this_property": ["The learned potential PET-OMat, first guess at the structure, which DFT may not use (4 atoms): 7 s on 4 vCPUs (AMD EPYC).", "The learned potential PET-OMat, screening and relaxations of candidate slabs, 3 runs (at most 112 atoms): from 26 s (1 face) to 1.7 min (12 faces) on 16 vCPUs, summing to 2.8 min.", "r²SCAN relaxation in a fixed cell, 4 runs (cell with vacuum): from 11 s (12 atoms, 169 k-points, 4 steps) to 3.0 min (28 atoms, 78 k-points, 5 steps) on 16 vCPUs, summing to 5.7 min.", "r²SCAN single point, 4 runs: from 40 s (8 atoms, 2,717 k-points) to 1.7 min (24 atoms, 190 k-points, cell with vacuum) on 16 vCPUs (Intel Xeon), summing to 4.8 min.", "r²SCAN single point, 4 runs: from 41 s (12 atoms, 361 k-points, cell with vacuum) to 2.0 min (4 atoms, 4,940 k-points) on 4 vCPUs (Intel Xeon), summing to 5.2 min.", "Together these used 3.9 vCPU-hours.", "These runs were for 4 cuts of its faces together."]}}